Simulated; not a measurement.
{"formula": "RbTl2F3", "space_group": "Pmc2_1", "property": "orbital make-up of the electronic states", "method": {"name": "r²SCAN+rVV10, with Löwdin's projections of the states", "program": "our DFT code", "known_error": "In our tests on 61 crystals, our DFT code and VASP agreed within 0.05 eV on a centre and 1 point on a share nine times in ten, but another choice of orbitals often changes a share by 10 to 60% of itself, and typically moves a centre by 0.1 eV, or by 0.3 for an early metal's d and 0.7 for a metal's p."}, "notes": ["Our DFT code projects the states on free atoms' orbitals, made orthogonal by Löwdin's method, and our own script averages over energy, so counts and shares are approximate.", "A shell's centre is the mean energy of the middle 80% of its filled states, over all its element's atoms, and its marks are the means around their 10% and 90% points. Its count includes its share of the bonds, so a formally empty shell has one too.", "What a shell has below the lowest energy that is counted, as in the 2s bands of N, O and F, is left out, so its count can be short.", "Energies are from the valence-band top, and states are counted down to −12 eV, or −17 for Rb 4p and Tl 6s. A shell may have gaps between its marks, so its centre is a mean and needn't be a level. Weight in a distant band can pull a mark far out, and the centre too.", "The shares of the highest filled and the lowest empty state are means over any states that are degenerate with them. Those within 0.3 eV can differ, since a flatter band nearby can outweigh that state.", "The rest of the states lies in shells that aren't named, such as most elements' outer s, or in no orbital, as between the atoms. Most metals' empty p shells aren't projected on, so their neighbours' counts and shares take in part of that weight.", "These states are calculated without spin–orbit coupling, which would split Rb 4p and Tl 6p.", "The remaining notes are on the crystal's structure and ground state.", "Without spin–orbit coupling, the gap in r²SCAN+rVV10 of a halide of Tl or Pb is typically about 10% too narrow.", "With spin–orbit coupling a gap in r²SCAN+rVV10 is usually too narrow, so it needn't be nearer the real one than the gap without."], "caution": "The crystal's structure or ground state is in some doubt; see the notes after the results.", "values": {"filled_shells": {"Rb 4p": {"electrons_per_atom": 5.9, "centre_eV": -8.86, "lower_mark_eV": -9.3, "upper_mark_eV": -8.5}, "Tl 6s": {"electrons_per_atom": 1.7, "centre_eV": -2.91, "lower_mark_eV": -5.5, "upper_mark_eV": -0.3}, "Tl 6p": {"electrons_per_atom": 0.7, "centre_eV": -2.98, "lower_mark_eV": -6.0, "upper_mark_eV": -0.7}, "F 2p": {"electrons_per_atom": 5.7, "centre_eV": -2.55, "lower_mark_eV": -4.2, "upper_mark_eV": -1.4}}, "shares_within_0.3_eV_of_the_valence_band_top_percent": {"Tl 6s": 55, "F 2p": 38, "Tl 6p": 5, "the rest": 1}, "shares_within_0.3_eV_of_the_conduction_band_bottom_percent": {"Tl 6p": 77, "F 2p": 7, "Tl 6s": 6, "the rest": 10}, "shares_of_the_highest_filled_state_percent": {"Tl 6s": 56, "F 2p": 39, "Tl 6p": 4, "the rest": 1}, "shares_of_the_lowest_empty_state_percent": {"Tl 6p": 78, "F 2p": 6, "Tl 6s": 4, "the rest": 12}}, "structure": {"cell": {"a": 3.511, "b": 10.36, "c": 6.868}, "sites": [["Rb", "2a", 0, 0.0674, 0], ["Tl", "2a", 0, 0.2764, 0.4425], ["Tl", "2b", 0.5, 0.4073, 0.8645], ["F", "2a", 0, 0.3312, 0.0791], ["F", "2b", 0.5, 0.1209, 0.3194], ["F", "2b", 0.5, 0.1908, 0.7477]], "relaxed_in": "r²SCAN+rVV10", "starting_structure": "a calculated one from the Alexandria database"}, "ground_state": {"method": "r²SCAN+rVV10", "program": "our DFT code", "energy_above_hull_meV_per_atom": 37, "magnetic_order": "none"}, "notes_on_the_results": {"notes": ["The highest energy at which Rb 4p holds most of the states is −8.27 eV, and the next band begins 2.45 eV above that.", "The remaining notes are on the crystal's structure and ground state.", "The crystal's relaxation moved far from the starting structure."]}, "run_times": {"this_property": ["Our DFT code, r²SCAN+rVV10 single point with density of states (12 atoms, 84 k-points, 768-point k-mesh for the density of states): 80 s on 16 vCPUs (Intel Xeon)."]}}